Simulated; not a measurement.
{"formula": "Co2(AsO4)(OH)", "space_group": "Pnnm", "property": "magnetic ground state among collinear orders", "method": {"name": "r²SCAN+U (U = 2.3 eV on Co)", "program": "dft", "known_error": "On oxides and halides with a U in our tests, it told rightly whether a magnet has a net moment or is an antiferromagnet in 158 of 184, missed measured ordered moments by 0.3 μB on average, and gave an order to 10 of 11 that really have none."}, "notes": ["The moments are spins alone, and a site's is that within a sphere whose radius is about 0.4 of its atom's shortest bond.", "A label such as Co1 counts that element's sites, in the structure's order.", "In our tests on oxides, the gap in r²SCAN with a U missed measured ones by 0.5 eV on average, and was about as often too wide as too narrow."], "caution": "Some of these results are doubtful; see the notes after them.", "structure": {"cell": {"a": 8.323, "b": 8.546, "c": 6.097}, "sites": [["Co", "4e", 0, 0, 0.2461], ["Co", "4g", 0.1375, 0.3729, 0], ["H", "4g", 0.2162, 0.0883, 0], ["As", "4g", 0.2486, 0.7464, 0], ["O", "4g", 0.1025, 0.6091, 0], ["O", "4g", 0.1079, 0.1286, 0], ["O", "4g", 0.4238, 0.6454, 0], ["O", "8h", 0.2294, 0.8634, 0.2228]], "relaxed_in": "r²SCAN+U (U = 2.3 eV on Co)", "starting_structure": "a measured one from the Crystallography Open Database"}, "values": {"magnetic_order": "antiferromagnetic", "kind_of_order_is_decided_in_this_method": true, "net_moment_μB_per_formula_unit": 0.0, "site_moments_μB": {"Co1": [2.62, -2.62], "Co2": [2.57, -2.57], "O1": [0.06, -0.06], "O3": [0.05, -0.05], "O4": [0.05, -0.05]}, "list_of_orders": [{"order": "spins opposed in none of the Co1–Co1 pairs at 3.00 Å, all at 3.10 Å, all of the Co2–Co2 pairs at 3.16 Å, half of the Co1–Co2 pairs at 3.56 Å and all at 3.70 Å", "energy_meV_per_magnetic_atom": -12.4}, {"order": "the ground state's order (spins opposed in none of the Co1–Co1 pairs at 3.00 Å, none at 3.10 Å, none of the Co2–Co2 pairs at 3.16 Å, none of the Co1–Co2 pairs at 3.56 Å and all at 3.70 Å)", "energy_meV_per_magnetic_atom": -12.2}, {"order": "spins opposed in none of the Co1–Co1 pairs at 3.00 Å, all at 3.10 Å, none of the Co2–Co2 pairs at 3.16 Å, half of the Co1–Co2 pairs at 3.56 Å and all at 3.70 Å", "energy_meV_per_magnetic_atom": -10.8}, {"order": "spins opposed in all of the Co1–Co1 pairs at 3.00 Å, none at 3.10 Å, all of the Co2–Co2 pairs at 3.16 Å, all of the Co1–Co2 pairs at 3.56 Å and half at 3.70 Å", "energy_meV_per_magnetic_atom": -7.3}, {"order": "parallel spins", "energy_meV_per_magnetic_atom": 0}]}, "ground_state": {"method": "r²SCAN+U", "program": "dft", "energy_above_hull_meV_per_atom": 0}, "notes_on_the_results": {"notes": ["By their coarse meshes of k-points, the list's energies can be several meV off.", "Spins are parallel out to 3.56 Å, and opposed in all of the Co1–Co2 pairs at 3.70 Å. The spins form alternating (100) layers, 1.1 to 1.9 Å apart.", "No state is clearly lower than this one, of those found from 44 collinear starts. The list's distances and energies, per Co, are from rougher runs with fewer k-points, on the structure relaxed from parallel spins. With the full k-points, and relaxed only where that promised a gain, this state lies 12.2 meV per Co below parallel spins. The list leaves out further states, from −10.5 up.", "The electrons with a U may settle in several states, and this is the lowest that a search found in this cell. A run that starts from free atoms' orbitals, with high parallel spins, ends instead in another insulating state. Before DFT's relaxation, which may have begun from a structure that a learned potential had relaxed, that lies 11 meV per atom above the lowest state that a search of the orbitals finds."]}}